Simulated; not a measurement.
{"reaction": "Si(NHMe)4 → Si(NHMe)3 + NHMe", "what": "Loss of NHMe from tetrakis(methylamino)silane as a radical, in the gas", "ligands": {"NHMe": "methylamido"}, "about": "Each species is calculated as one uncharged molecule in vacuum, in its lowest form found, whatever its form in a real solid, liquid or vapour. Molecules are chosen to fill series, and some have never been made.", "series": ["Loss of NHMe from M(NHMe)4 as a radical, in the gas", "Loss of X from SiX4 as a radical, in the gas", "Loss of NHMe from Si(NHMe)Z3 as a radical, in the gas"], "method": {"program": "The DFT code, in Gaussian basis sets, with all electrons and scalar relativity (X2C).", "structures": "Shapes, conformers and spins were searched with the learned potential OrbMol-v2. The lowest few of each spin were then relaxed in PBE0-D3(BJ), which also gave the harmonic vibrations. That used x2c-TZVPPall on C and H, and the energies' basis on other atoms.", "energies": "Single points on those structures, each with a search for lower electronic states, in x2c-TZVPPall (quadruple zeta from K on) with added diffuse functions, and with no counterpoise correction. Open shells are unrestricted, and so is a singlet where that lowers it. Each species has the spin that is lowest in ωB97M-V, which is the main method. ωB97M(2) is a double hybrid.", "CCSD(T)": "On restricted Hartree–Fock orbitals, in x2c-TZVPPall, plus MP2's change on going to x2c-QZVPPall with added diffuse functions. Hf to Hg instead have cc-pwCVTZ-PP and cc-pwCVQZ-PP, with core potentials. The valence is correlated, with any shells just under it, and the rest is frozen. It isn't extrapolated to a complete basis.", "thermal_terms": "An ideal gas at 1 bar, of rigid rotors with PBE0-D3(BJ)'s unscaled harmonic vibrations. The entropy of modes under about 100 cm⁻¹ is damped by Grimme's formula. Only one conformer counts, so entropies and free energies of floppy molecules are rough. All the methods share these terms, and the spin–orbit shift.", "charges_and_bond_orders": "Intrinsic charges and spin populations come from the DFT code's own form of intrinsic atomic orbitals, and bond orders are Wiberg–Mayer indices in similar orbitals.", "spin_orbit_coupling": "Only degenerate radicals' first-order lowering is counted, from their PBE0 orbitals, or for a free atom from the DFT code's built-in PBE atom."}, "check_against_measurements": "This reaction counts as unchecked, as the check had too few cases like it. On 36 measured main-group bond enthalpies (nearly all to H, halogens or alkyls, and none of them to Ga or In), ωB97M-V is off by a mean of 10 kJ/mol (3.1%), and passes the marks that were set beforehand.", "check_of_the_search": "Of 139 random reactions that were searched again, with 2.5 times the effort and other random starts, 0 of 263 species and 2 of 32 saddles came out over 4 kJ/mol lower. The largest fall in a barrier was 41 kJ/mol (13%). The reaction enthalpies moved by a mean of 0.1 kJ/mol (0.04%). That leaves out 1 whose repeat hadn't ended.", "products_less_reactants": {"enthalpy_at_298_K_kJ_per_mol": {"ωB97M-V": 451.7, "PBE0-D3(BJ)": 421.1, "r²SCAN-D4": 408.1, "ωB97M(2)": 451.0, "CCSD(T)": 446.8}, "agreement": "The 5 values agree on its sign. They span 44 kJ/mol, or 10% of ωB97M-V's.", "its_parts_kJ_per_mol": {"ωB97M-V electronic energy": 467.7, "spin–orbit shift": 0.0, "PBE0-D3(BJ) zero-point energy": -20.3, "heating to 298 K": 4.2}, "PBE0-D3(BJ)_entropy_at_298_K_J_per_mol_K": 211, "ωB97M-V_Gibbs_energy_at_1_bar_kJ_per_mol": {"298 K": 389, "500 K": 346, "700 K": 305}, "D3(BJ)_dispersion's_part_of_PBE0's_value_kJ_per_mol": 13.3}, "the_broken_bond_in_PBE0-D3(BJ)": {"ligand": "NHMe", "distances_Å": {"Si–N": 1.717}, "bond_order": 0.83, "relaxed_force_constant_N_per_m": 403, "ligand's_intrinsic_charge_e": -0.38, "ligand's_Bader_charge_e": -0.79, "electronic_energy_to_part_the_unrelaxed_fragments_kJ_per_mol": 445, "their_relaxation_afterwards_kJ_per_mol": {"the rest": -4, "the ligand": -5}}, "ceilings_on_the_rate": {"method": "A rough ceiling, as no path was searched: the equilibrium constant, times the rate at which the two products would rejoin if every collision of hard spheres 5 Å across did so, and at most kT/h. A barrier to rejoining, a change of spin or the need to line up makes the real rate lower, perhaps by powers of ten. It's the forward rate alone, in the high-pressure limit, so a small molecule at a reactor's pressure can be far slower, and a surface far faster. The rates aren't checked against measurements, and an error of 10 kJ/mol changes one 8-fold at 300 °C. The methods share their entropies, whose error can be tenfold too, and isn't in the spread.", "200 °C": {"log10_of_the_rate_per_s": {"ωB97M-V": -29.0, "PBE0-D3(BJ)": -25.6, "r²SCAN-D4": -24.1, "ωB97M(2)": -28.9, "CCSD(T)": -28.4}, "spread_across_methods_in_powers_of_ten": 4.8, "in_ωB97M-V": {"set_by": "the products' parting", "ΔH_kJ_per_mol": 451, "log10_of_the_prefactor_of_exp(−ΔH/RT)_per_s": 20.8}}, "300 °C": {"log10_of_the_rate_per_s": {"ωB97M-V": -20.3, "PBE0-D3(BJ)": -17.5, "r²SCAN-D4": -16.3, "ωB97M(2)": -20.3, "CCSD(T)": -19.9}, "spread_across_methods_in_powers_of_ten": 4.0, "in_ωB97M-V": {"set_by": "the products' parting", "ΔH_kJ_per_mol": 450, "log10_of_the_prefactor_of_exp(−ΔH/RT)_per_s": 20.7}}, "400 °C": {"log10_of_the_rate_per_s": {"ωB97M-V": -14.3, "PBE0-D3(BJ)": -11.9, "r²SCAN-D4": -10.9, "ωB97M(2)": -14.2, "CCSD(T)": -13.9}, "spread_across_methods_in_powers_of_ten": 3.4, "in_ωB97M-V": {"set_by": "the products' parting", "ΔH_kJ_per_mol": 449, "log10_of_the_prefactor_of_exp(−ΔH/RT)_per_s": 20.6}}}, "species": [{"species": "Si(NHMe)4", "name": "tetrakis(methylamino)silane", "formula": "C4H16N4Si", "spin": "singlet", "starts_relaxed": {"by the learned potential": 44, "by DFT, until clearly higher": 3}, "in_PBE0-D3(BJ)": {"bonds_to_the_centre": [{"ligand": "NHMe", "count": 4, "distances_Å": {"Si–N": 1.717}, "bond_order": 0.83, "relaxed_force_constant_N_per_m": 403, "ligand's_intrinsic_charge_e": -0.38}], "angles_degrees": {"N–Si–N": [102, 105, 122]}, "centre's_charge_e": {"intrinsic": 1.51, "Bader": 3.16}, "dipole_moment_D": 0.0, "highest_filled_level_eV": -5.98, "orbital_gap_eV": 5.73, "zero_point_energy_kJ_per_mol": 579.1, "entropy_at_298_K_J_per_mol_K": 475, "strongest_harmonic_infrared_bands_[cm⁻¹,km/mol]": [[1144, 207], [1155, 268], [1417, 195], [3001, 418], [3054, 177]], "atoms_Å": "Si 0.000 0.000 0.000; C -1.044 -1.401 2.190; N -0.310 -0.272 1.667; H -0.953 -2.241 1.500; H -0.647 -1.727 3.157; H -2.115 -1.201 2.318; H -0.354 0.542 2.258; C 1.474 2.103 -1.120; N 0.997 1.397 0.048; H 0.774 1.952 -1.943; H 1.541 3.180 -0.940; H 2.458 1.759 -1.463; H 1.600 1.496 0.848; C -2.020 1.603 -1.094; N -1.258 0.375 -1.106; H -2.290 1.920 -2.107; H -2.945 1.535 -0.507; H -1.416 2.398 -0.654; H -1.761 -0.402 -1.501; C 1.591 -2.306 0.024; N 0.571 -1.501 -0.608; H 1.401 -3.375 -0.111; H 2.602 -2.096 -0.347; H 1.593 -2.108 1.097; H 0.516 -1.636 -1.604"}}, {"species": "Si(NHMe)3", "name": "tris(methylamido)silicon", "formula": "C3H12N3Si", "spin": "doublet", "⟨S²⟩_in_ωB97M-V": 0.752, "starts_relaxed": {"by the learned potential": 32, "by DFT, until clearly higher": 3}, "in_PBE0-D3(BJ)": {"bonds_to_the_centre": [{"ligand": "NHMe", "count": 2, "distances_Å": {"Si–N": 1.717}, "bond_order": 0.91, "relaxed_force_constant_N_per_m": 385, "ligand's_intrinsic_charge_e": -0.35}, {"ligand": "NHMe", "count": 1, "distances_Å": {"Si–N": 1.731}, "bond_order": 0.91, "relaxed_force_constant_N_per_m": 362, "ligand's_intrinsic_charge_e": -0.35}], "angles_degrees": {"N–Si–N": [103, 112]}, "centre's_charge_e": {"intrinsic": 1.06, "Bader": 2.33}, "centre's_intrinsic_spin_population": 0.71, "dipole_moment_D": 0.82, "highest_filled_level_eV": -4.62, "orbital_gap_eV": 3.44, "zero_point_energy_kJ_per_mol": 430.3, "entropy_at_298_K_J_per_mol_K": 441, "strongest_harmonic_infrared_bands_[cm⁻¹,km/mol]": [[824, 115], [1138, 164], [1147, 158], [1399, 109], [3008, 307]], "atoms_Å": "Si 0.000 0.000 0.000; C 0.120 -2.439 1.388; N -0.258 -1.683 0.217; H 0.808 -1.846 1.994; H -0.732 -2.700 2.025; H 0.641 -3.364 1.121; H -0.878 -2.163 -0.415; C 2.559 -0.396 -1.123; N 1.653 0.356 -0.279; H 2.083 -1.335 -1.409; H 2.818 0.138 -2.045; H 3.488 -0.645 -0.602; H 2.055 1.168 0.156; C -0.732 1.507 -2.254; N -0.973 0.379 -1.380; H -1.035 1.278 -3.280; H -1.252 2.420 -1.943; H 0.337 1.724 -2.268; H -1.951 0.139 -1.316"}}, {"species": "NHMe", "name": "methylaminyl radical", "formula": "CH4N", "smiles": "C[NH]", "spin": "doublet", "⟨S²⟩_in_ωB97M-V": 0.754}], "run_times": ["search over shapes, conformers and spins, with the learned potential OrbMol-v2, 3 runs (6 to 25 atoms): 15 to 153 s each on 4 vCPUs (AMD EPYC).", "PBE0-D3(BJ) relaxations and vibrations, in the DFT code, 2 runs (19 to 25 atoms): 141 to 170 s each on 8 vCPUs (AMD EPYC).", "single points in four functionals, with PBE0's charges and bond orders, in the DFT code, 2 runs (19 to 25 atoms): 75 to 120 s each on 8 vCPUs (AMD EPYC).", "PBE0-D3(BJ) relaxations and vibrations, in the DFT code (6 atoms): 23 s on 4 vCPUs (AMD EPYC).", "single points in four functionals, with PBE0's charges and bond orders, in the DFT code (6 atoms): 20 s on 4 vCPUs (AMD EPYC).", "CCSD(T) in a triple-zeta basis, and MP2 in a quadruple-zeta one, in the DFT code, 2 runs (19 to 25 atoms): 404 to 672 s each on 32 vCPUs (AMD EPYC, Intel Xeon).", "CCSD(T) in a triple-zeta basis, and MP2 in a quadruple-zeta one, in the DFT code, in which at least one calculation stopped for want of memory (19 atoms): 83 s on 16 vCPUs (AMD EPYC).", "CCSD(T) in a triple-zeta basis, and MP2 in a quadruple-zeta one, in the DFT code (6 atoms): 11 s on 4 vCPUs (AMD EPYC).", "PBE0-D3(BJ) single points of the two unrelaxed fragments, in the DFT code (19 atoms): 8 s on 8 vCPUs (AMD EPYC)."]}